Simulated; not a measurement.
{"formula": "Gd3Pd6Sb5", "space_group": "Pmmn", "property": "orbital make-up of the electronic states", "method": {"name": "r²SCAN, with Löwdin's projections of the states", "program": "our DFT code", "known_error": "In our tests on 61 crystals, our DFT code and VASP agreed within 0.05 eV on a centre and 1 point on a share nine times in ten, but another choice of orbitals often changes a share by 10 to 60% of itself, and typically moves a centre by 0.1 eV, or by 0.3 for an early metal's d and 0.7 for a metal's p."}, "notes": ["Our DFT code projects the states on free atoms' orbitals, made orthogonal by Löwdin's method, and our own script averages over energy, so counts and shares are approximate.", "A shell's centre is the mean energy of the middle 80% of its filled states, over all its element's atoms, and its marks are the means around their 10% and 90% points. Its count includes its share of the bonds, so a formally empty shell has one too.", "r²SCAN puts Gd's filled 4f states about 3 eV too high, and its empty ones too low.", "Energies are from the Fermi level, and states are counted down to −12 eV, or −17 for Gd 5d, Sb 5s and Sb 5p. A shell may have gaps between its marks, so its centre is a mean and needn't be a level. Weight in a distant band can pull a mark far out, and the centre too.", "Densities of states are of both spins, and are converged to about 5%, except beside narrow peaks and in dips. Those at the Fermi level are averaged over about 0.1 eV, so beside a steep edge they take in its tail.", "The rest of the states lies in shells that aren't named, such as most elements' outer s, or in no orbital, as between the atoms. Most metals' empty p shells aren't projected on, so their neighbours' counts and shares take in part of that weight.", "The d shell of Gd is wide enough to take in part of the neighbours' states, so its weight in the filled states and at the Fermi level can be too high.", "These states are calculated without spin–orbit coupling, which would split Gd 4f and Sb 5p.", "The remaining notes are on the crystal's structure and ground state.", "r²SCAN can choose the wrong magnetic order in a metal."], "caution": "The crystal's structure or ground state is in some doubt; see the notes after the results.", "structure": {"origin_choice": 2, "cell": {"a": 4.399, "b": 13.285, "c": 10.15}, "sites": [["Gd", "2a", 0.25, 0.25, 0.2453], ["Gd", "4e", 0.25, 0.5738, 0.2451], ["Pd", "2b", 0.25, 0.75, 0.0205], ["Pd", "2b", 0.25, 0.75, 0.4684], ["Pd", "4e", 0.25, 0.089, 0.9894], ["Pd", "4e", 0.25, 0.5693, 0.6074], ["Sb", "2a", 0.25, 0.25, 0.825], ["Sb", "4e", 0.25, 0.1228, 0.5243], ["Sb", "4e", 0.25, 0.5886, 0.8614]], "relaxed_in": "r²SCAN", "starting_structure": "a calculated one from the Open Quantum Materials Database"}, "values": {"filled_shells": {"Gd 5d": {"electrons_per_atom": 2.1, "centre_eV": -2.59, "lower_mark_eV": null, "upper_mark_eV": -0.4}, "Gd 4f": {"electrons_per_atom": 7.1, "centre_eV": -5.85, "lower_mark_eV": -6.0, "upper_mark_eV": -5.8}, "Pd 4d": {"electrons_per_atom": 9.4, "centre_eV": -3.31, "lower_mark_eV": -5.0, "upper_mark_eV": -1.6}, "Sb 5s": {"electrons_per_atom": 1.5, "centre_eV": -10.06, "lower_mark_eV": -11.1, "upper_mark_eV": -4.9}, "Sb 5p": {"electrons_per_atom": 3.5, "centre_eV": -3.58, "lower_mark_eV": -5.6, "upper_mark_eV": -0.7}}, "states_at_the_fermi_level_per_eV_per_atom": 0.4, "mean_states_per_eV_per_atom_in_ranges_from_the_fermi_level": {"−1.5 to 0 eV": 0.59, "−0.3 to 0 eV": 0.46, "0 to 0.3 eV": 0.38, "0 to 1.5 eV": 1.26}, "shares_at_the_fermi_level_percent": {"Sb 5p": 34, "Gd 5d": 27, "Pd 4d": 26, "Gd 4f": 3, "Sb 5s": 3, "the rest": 7}, "states_at_the_fermi_level_per_eV_per_atom_of_its_element": {"Gd 5d": 0.51, "Gd 4f": 0.063, "Pd 4d": 0.24, "Sb 5s": 0.03, "Sb 5p": 0.38}}, "ground_state": {"method": "r²SCAN", "program": "our DFT code", "energy_above_hull_meV_per_atom": 37, "magnetic_order": "ferrimagnetic", "kind_of_order_is_decided_in_this_method": false}, "notes_on_the_results": {"notes": ["Part of Gd 5d lies far down, among the s bands, which pull its lower mark down to −7.8 eV, so that isn't given as a value.", "Within 1.5 eV of the Fermi level the density of states, per eV and atom and averaged over about 0.1 eV, is highest (4.73) at +1.30 eV. It stays above half of that from +1.12 to +1.43 eV. Within 1.5 eV of the Fermi level it is lowest (0.29) at +0.45 eV.", "The remaining notes are on the crystal's structure and ground state.", "The magnetic order is undecided, since the lowest states are too close to rank with confidence."]}, "run_times": {"this_property": ["Our DFT code, r²SCAN single point with density of states (28 atoms, 96 k-points, 525-point k-mesh for the density of states, spin-polarised): 31 min on 16 vCPUs (Intel Xeon)."]}}